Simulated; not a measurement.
{"formula": "Cs2PaNp3O12", "space_group": "P-1", "property": "Mössbauer parameters", "of": {"nucleus": "237Np"}, "method": {"name": "r²SCAN", "program": "dft", "known_error": "In our tests its isomer shifts missed 6 measured ones by 6 mm/s on average, of a range of 92."}, "notes": ["The parameters are for atoms at rest. They are calculated with harder PAW data than usual. Velocities are for the γ ray of 59.54 keV. They are calculated without the U, on the structure and in the magnetic order that r²SCAN+U gave. The coupling is eQVzz, for the ground level's tabulated quadrupole moment Q of +3886 mb (Stone, IAEA, INDC(NDS)-0833, 2021). A site's number counts its element's sites in the structure's order.", "The isomer shift is against NpAl₂, from the density at the nucleus by a straight line that is fitted to the measured shifts of 6 sites. So few sites, of which only one is in a metal, make the known error itself unsure. The one of Np(VI) was missed by 16 mm/s when it was left out of the fit. We haven't compared this nucleus's calculated couplings with measured ones.", "Spin–orbit coupling is left out, which can move the gradients at and beside Pa and Np. In our tests it moved some heavy elements' by next to nothing, and Bi's in Bi₂Se₃ by over half.", "The gradients are those of the magnetic state, whose order, uneven filling of the orbitals or slight distortion can give a site a gradient or an asymmetry that the structure's symmetry forbids.", "The line was fitted to shifts from −57 to +35 mm/s, so one outside that range may be further off.", "The remaining notes are on the crystal's structure and ground state.", "The crystal's structure is within 0.1 Å of space group C2/m.", "Few compounds of Pa have been made, so a missing competing phase is likelier than usual.", "The ground state's moments on neptunium are the spins alone, without the orbital moments that spin–orbit coupling brings. The real moments on neptunium, and their order, may be quite different, or they may vanish.", "With spin–orbit coupling a gap in r²SCAN+U is usually too narrow, so it needn't be nearer the real one than the gap without.", "r²SCAN+U can choose the wrong magnetic order, or give one to a crystal that really has none.", "With a U, an order of the f orbitals can distort a crystal far more than it really does."], "caution": "The crystal's structure or ground state is in some doubt; see the notes after the results.", "values": {"sites": {"Np1": {"isomer_shift_mm_per_s": -34, "quadrupole_coupling_mm_per_s": null}, "Np2": {"isomer_shift_mm_per_s": -61, "quadrupole_coupling_mm_per_s": null}, "Np3": {"isomer_shift_mm_per_s": -61, "quadrupole_coupling_mm_per_s": null}}, "mean_isomer_shift_mm_per_s": -52}, "structure": {"cell": {"a": 7.889, "b": 7.899, "c": 7.903, "alpha": 60.23, "beta": 60.42, "gamma": 60.67}, "sites": [["Cs", "2i", 0.3949, 0.3857, 0.8632], ["Pa", "1a", 0, 0, 0], ["Np", "1b", 0, 0, 0.5], ["Np", "1f", 0.5, 0, 0.5], ["Np", "1g", 0, 0.5, 0.5], ["O", "2i", 0.0642, 0.6832, 0.1842], ["O", "2i", 0.0737, 0.0668, 0.2051], ["O", "2i", 0.0831, 0.6648, 0.5494], ["O", "2i", 0.3098, 0.3062, 0.4272], ["O", "2i", 0.3128, 0.934, 0.8186], ["O", "2i", 0.3356, 0.9199, 0.4464]], "relaxed_in": "r²SCAN+U (U = 1 eV on Np)", "starting_structure": "a calculated one from the Alexandria database"}, "ground_state": {"method": "r²SCAN+U", "program": "dft", "energy_above_hull_meV_per_atom": 7, "magnetic_order": "ferrimagnetic", "kind_of_order_is_decided_in_this_method": false}, "notes_on_the_results": {"notes": ["At Np1 the calculation gives a quadrupole coupling eQVzz of +41.86 mm/s, from Vzz = +21.4 at 12° to its shortest bond (to O) and η = 0.85, with Vzz in 10²¹ V/m².", "At Np2 the calculation gives a quadrupole coupling eQVzz of +41.46 mm/s, from Vzz = +21.2 towards a neighbouring O and η = 0.71, with Vzz in 10²¹ V/m².", "At Np3 the calculation gives a quadrupole coupling eQVzz of +42.42 mm/s, from Vzz = +21.7 towards a neighbouring O and η = 0.67, with Vzz in 10²¹ V/m².", "No quadrupole coupling is given as a value, since the f shell may be partly filled, and this calculation can't be relied on for which of its orbitals are filled.", "No hyperfine field is given, since at Np it usually comes mostly from the 5f electrons' orbital moment, which needs spin–orbit coupling.", "The remaining notes are on the crystal's structure and ground state.", "The crystal's relaxation began in space group R-3m with 18 atoms in the primitive cell, and didn't keep that symmetry.", "The magnetic order is undecided, since the lowest states are too close to rank with confidence.", "The electrons with a U may settle in several states, and this is the lowest that a search found in this cell."]}, "run_times": {"this_property": ["r²SCAN single point, 2 runs (18 atoms, spin-polarised): 37 s (3×3×3 k-mesh) and 88 s (5×5×5 k-mesh) on 16 vCPUs (Intel Xeon).", "r²SCAN single point with electric field gradients (18 atoms, 5×5×5 k-mesh, spin-polarised, 800 eV cutoff): 2.0 min on 16 vCPUs (AMD EPYC).", "Together these used 66 vCPU-minutes."]}}